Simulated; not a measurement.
{"formula": "Mn5Al", "space_group": "C2/m", "property": "magnetic ground state among collinear orders", "method": {"name": "r²SCAN", "program": "dft", "known_error": "On metals of V to Ni other than oxides and halides in our tests, it told rightly whether a magnet has a net moment or is an antiferromagnet in 82 of 96, made strong magnets' net moments 14% too large on average, and gave moments to 13 of 22 that have no magnetic order. Its competing phases and elements may have used any of our builds. Put on one zero, their energies agreed within 0.13 meV per atom in nine of ten, but about one magnetic run in fifty ended in another state."}, "notes": ["The moments are spins alone, and a site's is that within a sphere whose radius is about 0.4 of its atom's shortest bond.", "A label such as Mn1 counts that element's sites, in the structure's order.", "Plain r²SCAN's moments in the antiferromagnetic metals that we tested were about right where the measured ones are large, but 1 to 2 μB too high where those are about 2 μB or less. Plain r²SCAN also gives moments, small or large, to many metals that have no magnetic order.", "r²SCAN's large moments on Mn made several metals' volumes over 5% too large in our tests."], "caution": "Some of these results are doubtful; see the notes after them.", "values": {"magnetic_order": "antiferromagnetic", "kind_of_order_is_decided_in_this_method": true, "net_moment_μB_per_formula_unit": 0.0, "site_moments_μB": {"Mn1": [3.72, -3.72], "Mn2": [3.55, -3.55], "Mn3": [3.53, -3.53], "Al": [0.06, -0.06]}, "list_of_orders": [{"order": "the ground state's order (spins opposed in all of the Mn3–Mn3 pairs at 2.51 Å, all of the Mn2–Mn3 pairs at 2.53 Å and all of the Mn1–Mn3 pairs at 2.72 Å)", "energy_meV_per_magnetic_atom": -255}, {"order": "spins opposed in all of the Mn3–Mn3 pairs at 2.51 Å, none of the Mn2–Mn3 pairs at 2.53 Å and half of the Mn1–Mn3 pairs at 2.72 Å", "energy_meV_per_magnetic_atom": -136}, {"order": "spins opposed in all of the Mn3–Mn3 pairs at 2.51 Å, none of the Mn2–Mn3 pairs at 2.53 Å and all of the Mn1–Mn3 pairs at 2.72 Å", "energy_meV_per_magnetic_atom": -100}, {"order": "parallel spins", "energy_meV_per_magnetic_atom": 0}]}, "structure": {"cell": {"a": 9.198, "b": 4.334, "c": 5.321, "beta": 125.44}, "sites": [["Mn", "2a", 0, 0, 0], ["Mn", "4i", 0.3364, 0, 0.622], ["Mn", "4i", 0.3296, 0, 0.1172], ["Al", "2c", 0, 0, 0.5]], "relaxed_in": "r²SCAN", "starting_structure": "a calculated one from the Alexandria database"}, "ground_state": {"method": "r²SCAN", "program": "dft", "energy_above_hull_meV_per_atom": 8}, "notes_on_the_results": {"notes": ["By their coarse meshes of k-points, the list's energies can be several meV off.", "The crystal's relaxation moved far from the starting structure.", "Spins are opposed in all of the Mn3–Mn3 pairs at 2.51 Å and in all of the Mn2–Mn3 pairs at 2.53 Å. The spins form alternating (101) layers, 1.5 Å apart.", "This is the lowest state found from 43 collinear starts. The list's distances and energies, per Mn, are from rougher runs with fewer k-points, on one structure close to the final one. With the two compared states relaxed and with the full k-points, this state lies 43 meV per Mn below the state that parallel spins led to. Some spins of a parallel start turned over by themselves, so there is no relaxed parallel state to compare with. The list leaves out further states, from −43 up."]}}